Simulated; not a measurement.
{"formula": "ZnPdF6", "space_group": "R-3", "property": "point defect", "of": {"defect": "Li on Zn's site"}, "method": {"name": "r²SCAN supercell at one k-point, searched from several starting structures in PBEsol, relaxed in VASP, given its energies by single points in our DFT code, corrected for its size, and set against HSE06's band edges", "program": "VASP 6.6.1 for the supercells' structures, with our DFT code for their energies, our DFT code for the band edges and the permittivity, and pydefect 0.10.1 for the correction", "known_error": "Twenty-four acceptors' levels were 0.26 eV from measured ones on average, and mostly too deep, and localised holes were up to 0.8 eV too deep; formation energies were 0.5 eV off for Schottky and Frenkel pairs, nearly all in halides, and a like calculation of neutral oxygen vacancies was 0.8 eV off. All those tests but the oxygen vacancies' had VASP's energies for the supercells, and not our DFT code's. The cells weren't relaxed again in our DFT code, which would usually change the energies only slightly. A capture's relaxation and emission peak are more sensitive to that."}, "notes": ["Charges from +1 to −1 were calculated, in a supercell of 64 atoms whose images lie 9.9 Å apart. There, at one mean-value k-point, away from Γ, VASP relaxed nine defect structures with PBEsol, and then, with r²SCAN, the best at each charge that the defect held. A relaxation stops, often at its first step in the second functional, once it is predicted to gain under 4 meV more in the first or 8 meV in the second, and that gain is counted. One that runs out of steps may have up to 50 meV left. The size correction (after Kumagai and Oba) uses a static permittivity of 6.0 to 7.0 by axis.", "Only the nearest neighbours are listed, so longer bonds may be left out. In such a compound of Pd, HSE06's gap may be too wide as well as too narrow, and the levels' depths err with it. The edges' error also passes into the formation energies of charged states, and of those with a shallow or localised carrier.", "The remaining notes are on the crystal's structure and ground state.", "In our tests on compounds of Rh, Ir, Pd, Pt or Au with oxygen or a halogen, the gap in r²SCAN was typically 30 to 50% narrower than HSE06's, which may itself be too wide."], "caution": "Some of these results are doubtful; see the notes after them.", "values": {"host_band_gap_eV": 3.87, "stable_charges": [0, -1], "further_charges_may_be_stable": true, "transition_levels": [{"charges": "0/-1", "above_valence_band_eV": 1.15, "below_conduction_band_eV": 2.72, "kind": "hole localised at the defect"}], "formation_energy_with_fermi_level_at_valence_band_top_eV": {"0": 1.65, "-1": 2.79}, "formation_energy_with_fermi_level_in_mid_gap_eV": 0.86, "growth_for_these_energies": {"favours_the_defect": "most", "chemical_potentials_from_elements_at_0_K_eV": {"Li": -5.73, "Zn": -6.01}, "in_equilibrium_with": ["F₂ gas at 1000 K and 1 bar", "solid PdF₃ from our own calculations", "solid Li₂PdF₆ from the Materials Project"]}, "unpaired_electrons": {"0": 1, "-1": 0}, "capture_of_a_carrier": {"charge_before": 0, "captures": "electron", "zero_phonon_line_eV": 2.72, "relaxation_energy_eV": 0.62, "mean_phonon_energy_meV": 56, "huang_rhys_factor": 11.0, "classical_barrier_to_nonradiative_capture_eV": 1.79, "emission_peak_if_radiative_eV": 2.1, "emission_width_at_300_K_eV": 0.49}}, "structure": {"cell": {"a": 4.954, "c": 13.646}, "sites": [["Zn", "3a", 0, 0, 0], ["Pd", "3b", 0, 0, 0.5], ["F", "18f", 0.0102, 0.3594, 0.2485]], "relaxed_in": "r²SCAN", "starting_structure": "a measured one from the Crystallography Open Database"}, "ground_state": {"method": "r²SCAN", "program": "our DFT code", "energy_above_hull_meV_per_atom": 0, "magnetic_order": "none"}, "notes_on_the_results": {"notes": ["Aligned by the mean electrostatic potential, HSE06's valence-band top lies 1.31 eV below r²SCAN's, and its conduction-band bottom 0.46 eV above r²SCAN's, whose gap is 2.09 eV with the supercell's settings. Unless it is said below, a deep level stays put while those edges move, so its depth changes by that edge's shift.", "The formation energies and levels are from single points in our DFT code with r²SCAN, at the same k-point, on the structures that VASP relaxed: the perfect cell's and the defect's at charges of +1, 0 and −1, and also as the trapped hole distorts it. The elements' energies are our DFT code's too, as the chemical potentials are. The structures, the spins, the orbitals that decide which states count and the relaxation that follows a capture are VASP's. So are r²SCAN's own gap and band edges above, and the energy by which the perfect crystal traps a carrier, which therefore compares only roughly with the energies here.", "At the level (0/−1) the hole is localised on and around one Pd (one with 6 F neighbours). Its energy is taken from the orbital that it empties, in the distorted cell with that orbital filled, since r²SCAN would spread it out, and moves with the valence-band top from r²SCAN to HSE06. It isn't known whether the defect can turn positive, since no starting structure put a second hole into the first one's distortion.", "At a charge of −1, it has 6 F at 2.00 to 2.03 Å, where Zn had 6 F at 2.01 Å. At a charge of 0 the defect has the localised hole. 46% of its orbital is on one Pd, with 38% in all on two F nearby. The Pd's 6 bonds to F, of 1.89 to 1.94 Å, shorten by between 0.01 and 0.07 Å. Farther out, one Li at 3.63 Å moves most, by 0.21 Å outwards.", "At a charge of 0 the defect can capture an electron from the conduction-band bottom, which frees 2.72 eV. The atoms then move, by 1.9 amu^½ Å in mass-weighted distance, and give 0.62 eV to phonons, so the emission peaks at 2.10 eV. Of that relaxation, 0.24 eV is the correction for the cell's size, mostly for the ions' polarisation beyond it. The motion and its forces are only those within the cell. By the forces that set off that motion, the phonons' mean energy is 56 meV, and so the Huang–Rhys factor is 11. That makes the band 0.44 eV wide at half its height in the cold, and 0.49 eV at 300 K. The two states' parabolas cross 1.8 eV up, which is the classical barrier to capture without light. Any error in HSE06's gap passes into these energies. Stiff modes rule the phonons' mean energy, so the Huang–Rhys factor is a lower bound. The electron is taken from its band's edge, though by this method it first traps itself in this crystal, by 0.69 eV, which would lower the zero-phonon line by as much. In our tests in GaN, this method's emission peaks were 0.15 to 0.9 eV too low.", "By this method a hole also traps itself in the perfect crystal, by 0.36 eV, so no more than the rest of its depth binds it to the defect.", "F₂ is taken as no richer than at 1000 K and 1 bar, and all else is at 0 K. With the Fermi level less than 1.07 eV below the conduction-band bottom its energy is below zero, so it would form until it had pushed the Fermi level back."]}, "run_times": {"this_property": ["Our DFT code, r²SCAN single point (8 atoms, 100 k-points): 5 s on 4 vCPUs (AMD EPYC).", "Our DFT code, HSE06 single point with band energies (8 atoms, 100 k-points, bands at 1 k-point): 22 s on 16 vCPUs (AMD EPYC).", "Our DFT code, r²SCAN single point with band energies (8 atoms, 6×6×6 k-mesh, bands at 4 k-points): 6 s on 4 vCPUs (AMD EPYC).", "Our DFT code, r²SCAN DFPT Γ-point phonons, permittivity and Born charges with their ground state (8 atoms, 196 k-points, further k-points of its own for the field's response): 17 s on 16 vCPUs (AMD EPYC).", "pydefect, finite-size charge corrections, 14 runs: 2 to 3 s each on 4 vCPUs (AMD EPYC), summing to 33 s.", "Our DFT code, r²SCAN single point, 5 runs (64 atoms, 1 k-point): from 18 s (charged cell) to 41 s (spin-polarised, charged cell) on 4 vCPUs (Intel Xeon), summing to 2.1 min.", "Our DFT code, r²SCAN single point with band energies (8 atoms, 6×6×6 k-mesh, bands at 18 k-points): 6 s on 4 vCPUs (Intel Xeon).", "Its runs, timed or not, include those on the perfect crystal, and any on an element, but not those behind its hull of competing phases."]}}